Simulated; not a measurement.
{"formula": "Li4Cd2Sn", "space_group": "R-3m", "property": "electric field gradients and quadrupole couplings", "method": {"name": "r²SCAN", "program": "dft", "known_error": "In our tests on 74 crystals, 83 quadrupole couplings of various elements lay typically 10% from the measured ones, and within 25% four times in five, though small ones can be far off."}, "notes": ["The gradients are for atoms at rest. Vzz is the tensor's principal value of largest size. A coupling is the size of eQVzz/h, for the isotope's tabulated quadrupole moment Q (Stone, IAEA, INDC(NDS)-0833, 2021). A site's number counts its element's sites in the structure's order.", "Spin–orbit coupling is left out, which can move the gradients at and beside Sn. In our tests it moved some heavy elements' by next to nothing, and Bi's in Bi₂Se₃ by over half."], "caution": "Some of these results are doubtful; see the notes after them.", "values": {"sites": {"Li1": {"Vzz_1e21_V_per_m2": 0.02}, "Li2": {"Vzz_1e21_V_per_m2": -0.01}, "Cd": {"Vzz_1e21_V_per_m2": -1.46, "asymmetry": 0.0}, "Sn": {"Vzz_1e21_V_per_m2": 4.46, "asymmetry": 0.0}}}, "structure": {"cell": {"a": 4.711, "c": 20.22}, "sites": [["Li", "6c", 0, 0, 0.2838], ["Li", "6c", 0, 0, 0.4235], ["Cd", "6c", 0, 0, 0.1428], ["Sn", "3a", 0, 0, 0]], "relaxed_in": "r²SCAN", "starting_structure": "a guess, made by putting other elements into another crystal's structure, and relaxing or resizing it with learned potentials"}, "ground_state": {"method": "r²SCAN", "program": "dft", "energy_above_hull_meV_per_atom": 2, "magnetic_order": "none"}, "notes_on_the_results": {"notes": ["At Cd and Sn, a coarser mesh of k-points may change the gradient by up to a quarter, or by 0.04 × 10²¹ V/m² where it is small.", "At Li1 the asymmetry comes out as 0.00, with Vzz along c (along its bonds to Cd and Li), and 7Li's coupling and highest NQR line as 0.019 and 0.009 MHz. Only Vzz is given as a value, and it shows only that the gradient is near zero, since in a metal so small a one may be mostly the k-mesh's noise.", "At Li2 the asymmetry comes out as 0.00, with Vzz along c (towards a neighbouring Li), and 7Li's coupling and highest NQR line as 0.0065 and 0.0032 MHz. Only Vzz is given as a value, and it shows only that the gradient is near zero, since in a metal so small a one may be mostly the k-mesh's noise."]}, "run_times": {"this_property": ["r²SCAN single point with electric field gradients (7 atoms, 3,136 k-points): 10 s on 16 vCPUs (Intel Xeon).", "r²SCAN single point with electric field gradients (7 atoms, 1,568 k-points): 23 s on 4 vCPUs (Intel Xeon).", "Together these used 4.2 vCPU-minutes."]}}